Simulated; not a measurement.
{"formula": "Ti2GeSi", "space_group": "Amm2", "property": "optical response and colour of a metal", "method": {"name": "r²SCAN", "program": "dft", "known_error": "In our tests on 21 metals, its reflectance near 633 nm missed the measured one by 4 percentage points in the median, but by 19 to 28 in copper, TiN and AuAl₂, and in an earlier test by 38 in VN."}, "notes": ["The spectrum is that of independent particles, without local fields or spin–orbit coupling. The free electrons' damping isn't calculated, but taken as 0.1 eV. The transitions between bands are smeared by 0.1 eV, and their lifetimes, which would smooth peaks and dips, are left out.", "A reflectance is a flat surface's at normal incidence, and the colour is that of its mirror reflection in daylight. They and ε are means over polarisations. The film is free-standing and has that mean ε, and the sunlight is AM1.5G. The sphere is far smaller than the wavelength, and a value for a range is a mean over photon energy.", "The lowest plasmon is taken as the first energy at which ε₁ rises through zero with an ε₂ under 2, or under 5 if that zero is sharp. The strongest peak of energy loss can lie far higher. Over 8 eV ε₁ often grazes zero, so the plasmon can be many eV wide, and another zero could have counted. Its energy hasn't been tested against measurement."], "values": {"unscreened_plasma_energy_of_free_electrons_eV": 2.65, "least_unscreened_plasma_energy_over_polarisations_eV": 2.52, "polarisation_of_plasmon_and_onset": "along a", "lowest_plasmon_eV": 19.03, "interband_onset_eV": null, "reflectance_percent": {"450 nm": 43, "550 nm": 50, "633 nm": 52, "650 nm": 53}, "permittivity_at_633_nm": {"ε1": 1.7, "ε2": 19}, "interband_ε2": {"0.5 eV": 67, "0.75 eV": 50, "1 eV": 35, "1.25 eV": 26, "1.5 eV": 23, "2 eV": 18, "3 eV": 12, "5 eV": 13}, "colour_CIELAB": {"L*": 76, "a*": -1, "b*": 7, "C*": 8}, "sunlight_absorbed_by_an_opaque_piece_percent": 46, "daylight_through_a_10_nm_film_percent": 26, "width_of_hyperbolic_range_eV": 0.0, "absorption_of_a_small_sphere_in_water_um2_per_um3": {"400 to 700 nm": 16, "700 to 1350 nm": 5.5}, "mean_interband_ε2_from_800_to_2500_nm": 38}, "structure": {"cell": {"a": 3.633, "b": 3.563, "c": 9.473}, "sites": [["Ti", "2a", 0, 0, 0], ["Ti", "2b", 0.5, 0, 0.2858], ["Ge", "2a", 0, 0, 0.7285], ["Si", "2b", 0.5, 0, 0.5533]], "relaxed_in": "r²SCAN", "starting_structure": "a calculated one from the Alexandria database"}, "ground_state": {"method": "r²SCAN", "program": "dft", "energy_above_hull_meV_per_atom": 34, "magnetic_order": "none"}, "notes_on_the_results": {"notes": ["The free electrons' plasma energy is 2.65 eV (2.9 along a, 2.5 along b and 2.5 along c). The plasmon is given for light polarised along a, where the crystal conducts best. That polarisation's ε₁ first rises through zero at 1.22 eV, but with an ε₂ of 23 that is too damped to count as a plasmon. The lowest zero that is sharp, or has little loss, is the plasmon at 19.03 eV.", "Up to 8 eV, the mean ε₂ of the transitions between bands has a local peak of 15 at 5.3 eV. For light polarised along a, the ε₂ of the transitions between bands is already over 1 at 0.3 eV, the lowest energy that is looked at, so no onset is given. A clear window, in which it stays under 1 just above the plasmon, is looked for only where the plasmon lies under 5 eV.", "At 633 nm, by axis, ε is 4.7 + 21i along a, 4.0 + 19i along b and −3.7 + 16i along c. Depending on the polarisation, it reflects 51% along a, 50% along b and 55% along c, a contrast of 6 points by the unrounded values.", "Between 0.5 and 5 eV, a small sphere of it in water absorbs with its most prominent peak at 4.12 eV, where its cross-section for each volume is 33 μm² per μm³ and ε is 0.40 + 8.9i for the polarisation that absorbs most. The sphere's plasmon needs ε₁ near −3.5 and a small ε₂.", "From 0.32 eV to 1.51 eV, ε₁ is negative for one polarisation and positive for another, and that is the widest of several such stretches. But to count as hyperbolic it has to be larger in size than ε₂ in both, and no such range is 0.05 eV wide. Within that stretch it comes nearest at 0.56 eV, where ε is −19 + 61i along a, −4.3 + 78i along b and 17 + 58i along c."]}, "run_times": {"this_property": ["r²SCAN single point with independent-particle optics (4 atoms, 960 k-points, 30 empty bands): 4.7 min on 4 vCPUs (AMD EPYC)."]}}